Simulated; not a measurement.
{"formula": "Ca4AsPO", "space_group": "I4mm", "property": "point defect", "of": {"defect": "O vacancy"}, "method": {"name": "HSE06 supercell at one k-point, with the atoms held where r²SCAN left them after a search in PBEsol, and corrected for its size", "program": "VASP 6.6.1, with our DFT code for the band gap and the permittivities, and pydefect 0.10.1 for the correction", "known_error": "Seven anion vacancies' levels were 0.5 eV from measured ones on average."}, "notes": ["Charges from +2 to 0 were calculated, in a supercell of 49 atoms whose images lie 10.1 Å apart. There, at one mean-value k-point, away from Γ, VASP relaxed five defect structures with PBEsol, and then, with r²SCAN, the best at each charge that the defect held. A relaxation stops, often at its first step in the second functional, once it is predicted to gain under 4 meV more in the first or 8 meV in the second, and that gain is counted. One that runs out of steps may have up to 50 meV left. The size correction (after Kumagai and Oba) uses a static permittivity of 21 to 24 by axis.", "The remaining notes are on the crystal's structure and ground state.", "The gap in r²SCAN is typically 20 to 30% too narrow, by our tests."], "caution": "Some of these results are doubtful; see the notes after them.", "structure": {"cell": {"a": 4.508, "c": 15.245}, "sites": [["Ca", "2a", 0, 0, 0], ["Ca", "2a", 0, 0, 0.3455], ["Ca", "4b", 0, 0.5, 0.1679], ["As", "2a", 0, 0, 0.8071], ["P", "2a", 0, 0, 0.5342], ["O", "2a", 0, 0, 0.164]], "relaxed_in": "r²SCAN", "starting_structure": "a calculated one from the Alexandria database"}, "values": {"host_band_gap_eV": 2.03, "stable_charges": [2, 1, 0], "further_charges_may_be_stable": true, "transition_levels": [{"charges": "+2/+1", "above_valence_band_eV": 0.13, "below_conduction_band_eV": 1.9}, {"charges": "+1/0", "above_valence_band_eV": 1.36, "below_conduction_band_eV": 0.67}]}, "ground_state": {"method": "r²SCAN", "program": "our DFT code", "energy_above_hull_meV_per_atom": 1, "magnetic_order": "none"}, "notes_on_the_results": {"notes": ["VASP then ran HSE06 on three of the defect's structures and on the perfect cell, with the atoms held. Those are the states that were stable in r²SCAN or might become so, and the hybrid hasn't tested any other charge. The valence-band top is the perfect cell's highest level, moved by r²SCAN's step from its k-point to the true top, and the gap of 2.0 eV is HSE06's by our DFT code.", "As the Fermi level rises through the gap, the defect's charge goes from +2 to +1, then 0. (+2/+1) lies 0.13 eV above the valence-band top and 1.90 eV below the conduction-band bottom. (+1/0) lies 1.36 eV above the valence-band top and 0.67 eV below the conduction-band bottom. No negative state was found to be stable in the gap.", "Counting from the valence-band top, the study from r²SCAN's energies, in the same gap, has (+2/+1) at 0.08 eV; (+1/0) at 1.42 eV.", "At a charge of +2, its 5 nearest Ca (at first 2.26 to 2.50 Å away) move about 0.1 Å outwards. At a charge of +1, with one unpaired electron and 79% of the atoms' spin on six Ca, its 5 nearest Ca (at first 2.26 to 2.50 Å away) move about 0.05 Å outwards. At a charge of 0, its 5 nearest Ca (at first 2.26 to 2.50 Å away) move about 0.05 Å outwards.", "No run was made at a negative charge, since the search stops where PBEsol shows no level of the defect's own for more electrons, so such a state isn't ruled out. That near the valence-band top, and at so high a charge, (+2/+1) may not lie in the gap at all, given the error of the correction for the cell's size."]}, "run_times": {"this_property": ["Our DFT code, r²SCAN single point (7 atoms, 75 k-points): 5 s on 4 vCPUs (Intel Xeon).", "Our DFT code, HSE06 single point with band energies (7 atoms, 75 k-points, bands at 1 k-point): 16 s on 16 vCPUs (AMD EPYC).", "Our DFT code, r²SCAN single point with band energies (7 atoms, 147 k-points, bands at 4 k-points): 6 s on 4 vCPUs (Intel Xeon).", "Our DFT code, r²SCAN DFPT Γ-point phonons, permittivity and Born charges with their ground state (7 atoms, 100 k-points, 600-point k-mesh for the density and further k-points of its own for the field's response): 45 s on 16 vCPUs (Intel Xeon).", "pydefect, finite-size charge corrections, 7 runs: 2 to 3 s each on 4 vCPUs (AMD EPYC), summing to 16 s.", "Its runs, timed or not, include those on the perfect crystal, and the semilocal search for the defect's structures."]}}